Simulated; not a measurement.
{"formula": "BaMn(PO4)2", "space_group": "C2/m", "property": "relaxed structure and formation energy", "method": {"name": "r²SCAN+U (U = 1.7 eV on Mn)", "program": "dft", "known_error": "On oxides and halides with a U in our tests, it missed measured formation enthalpies by 0.03 eV per atom and volumes by 1% on average. Its competing phases and elements may have used any of our builds. Put on one zero, their energies agreed within 0.13 meV per atom in nine of ten, but about one magnetic run in fifty ended in another state."}, "notes": ["A learned potential took the relaxation's first steps, and DFT finished it. No distortion of lower symmetry was looked for, except any that an order of spins or orbitals brings, so the crystal may be unstable against one.", "The hull is built from a list of measured and predicted phases of these elements, in the same method. Most of those were relaxed by a learned potential and then loosely by DFT, which in a few left the potential's cell as it was.", "The energies of the metals with a U, and of O₂, F₂ and Cl₂, each have a shift that is fitted to measured formation enthalpies.", "A label such as O1 counts that element's sites, in the structure's order.", "The formation energy is relative to bcc Ba, Mn's fitted energy, black P (measured enthalpies usually start from red P or else from white P, which lies higher) and O₂'s fitted energy.", "Our list of phases has no other structure of this formula, so none was compared.", "Its gap is called direct or indirect in the zone of the magnetic cell, which is twice as large as the crystal's primitive cell and folds its bands.", "In our tests on oxides, the gap in r²SCAN with a U missed measured ones by 0.5 eV on average, and was about as often too wide as too narrow.", "r²SCAN+U can choose the wrong magnetic order, or give one to a crystal that really has none."], "values": {"formation_energy_eV_per_atom": -2.632, "energy_above_hull_meV_per_atom": 0, "band_gap_eV": 2.2, "gap_is_direct": false, "least_direct_gap_eV": 2.21, "density_g_per_cm3": 4.05, "volume_Å3_per_atom": 13.07, "magnetic_order": "antiferromagnetic", "kind_of_order_is_decided_in_this_method": true, "net_moment_μB_per_formula_unit": 0.0, "dimensions_of_bonding": 3, "is_polar": false, "nearest_neighbours_Å": {"P–O": 1.51, "Mn–O": 1.85, "Ba–O": 2.77}, "neighbours": {"Ba": "10 O (2 at 2.77, 4 at 2.80 and 4 at 3.05 Å)", "Mn": "6 O (2 at 1.85 and 4 at 1.90 Å) [MnO₆ octahedron, angles 87 to 93°]", "P": "4 O (1 at 1.51, 1 at 1.52 and 2 at 1.56 Å)", "O1": "1 P at 1.52 Å and 1 Mn at 1.85 Å (P–O–Mn 143°)", "O2": "1 P at 1.51 Å and 3 Ba (1 at 2.77 and 2 at 3.05 Å)", "O3": "1 P at 1.56 Å, 1 Mn at 1.90 Å (P–O–Mn 134°) and 1 Ba at 2.80 Å"}, "shortest_distances_of_other_pairs_Å": {"Ba–Mn": 3.85}, "lowest_mixture_of_other_formulas": [{"formula": "BaMn2(P2O7)2", "space_group": "P-1", "share_of_atoms": 0.583, "formation_energy_eV_per_atom": -2.559, "structure_is_by_analogy": true}, {"formula": "Ba2P2O7", "space_group": "Pnma", "share_of_atoms": 0.306, "formation_energy_eV_per_atom": -3.112, "structure_is_from": "the Materials Project"}, {"formula": "MnO2", "space_group": "P4_2/mnm", "share_of_atoms": 0.083, "formation_energy_eV_per_atom": -1.836, "structure_is_from": "the Materials Project"}, {"formula": "O2", "share_of_atoms": 0.028}], "energy_above_that_mixture_meV_per_atom": -35}, "structure": {"cell": {"a": 7.984, "b": 5.127, "c": 7.693, "beta": 95.08}, "sites": [["Ba", "2a", 0, 0, 0], ["Mn", "2c", 0, 0, 0.5], ["P", "4i", 0.3703, 0, 0.6955], ["O", "4i", 0.2313, 0, 0.5466], ["O", "4i", 0.3175, 0, 0.8798], ["O", "8j", 0.0172, 0.2546, 0.3227]], "relaxed_in": "r²SCAN+U (U = 1.7 eV on Mn)", "before_relaxation": {"source": "a calculated one, made by putting other elements into a structure from the Materials Project or the Crystallography Open Database and relaxing it with the learned potential PET-OMat", "space_group": "C2/m", "cell": {"a": 8.206, "b": 5.178, "c": 7.784, "beta": 93.94}, "sites": [["Ba", "2a", 0, 0, 0], ["Mn", "2c", 0, 0, 0.5], ["P", "4i", 0.3642, 0, 0.6973], ["O", "4i", 0.2276, 0, 0.5529], ["O", "4i", 0.3138, 0, 0.8827], ["O", "8j", 0.025, 0.255, 0.3217]]}}, "notes_on_the_results": {"notes": ["Through its 10 O, Ba shares edges with 6 Ba, 2 Mn and 4 P, and corners with 2 P. Through its 6 O, Mn shares edges with 2 Ba, and corners with 6 P. Through its 4 O, P shares edges with 2 Ba, and corners with 1 Ba and 3 Mn.", "The relaxed crystal is itself among the listed phases, one from OQMD.", "Occupations of the d shells' natural orbitals, out of 1 for each spin, with U = 1.7 eV on Mn: Mn, majority 0.99 × 3, 0.46, 0.44 and minority 0.31, 0.30, 0.15, 0.14, 0.10."]}, "run_times": {"relaxation_and_ground_state": ["The learned potential PET-OMat, first guess at the structure, which DFT may not use (12 atoms): 8 s on 4 vCPUs (AMD EPYC).", "r²SCAN+U single point, 8 runs: from 7 s (12 atoms, 64 k-points, light settings) to 17 s (24 atoms, 30 k-points, spin-polarised, light settings) on 4 vCPUs (AMD EPYC), summing to 99 s.", "r²SCAN+U single point, 5 runs (spin-polarised): from 9 s (24 atoms, 36 k-points, light settings) to 21 s (24 atoms, 128 k-points) on 16 vCPUs, summing to 59 s.", "r²SCAN+U relaxation (12 atoms, 64 k-points, spin-polarised, 6 steps): 9 s on 16 vCPUs (Intel Xeon).", "r²SCAN+U single point with band energies, 2 runs (24 atoms, 128 k-points, spin-polarised): 24 s (bands at 61 k-points) and 50 s (bands at 146 k-points) on 16 vCPUs (AMD EPYC).", "Together these used 45 vCPU-minutes."]}}